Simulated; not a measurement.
{"formula": "Na2CuH3", "space_group": "Cmce", "property": "point defect", "of": {"defect": "H vacancy", "site": ["H", "8f", 0, 0.1553, 0.9456]}, "method": {"name": "r²SCAN supercell at one k-point, searched from several starting structures in PBEsol, corrected for its size, and set against HSE06's band edges", "program": "VASP 6.6.1, with our DFT code for the band edges and the permittivity, and pydefect 0.10.1 for the correction", "known_error": "Seven anion vacancies' levels were 0.6 eV from measured ones on average; formation energies were 0.5 eV off for Schottky and Frenkel pairs, nearly all in halides, and a like calculation of neutral oxygen vacancies was 0.8 eV off."}, "notes": ["The remaining notes are on the crystal's structure and ground state.", "The gap in r²SCAN is typically 20 to 30% too narrow, by our tests."], "caution": "Some of these results are doubtful; see the notes after them.", "values": {"host_band_gap_eV": 3.65, "stable_charges": [1, 0, -1], "further_charges_may_be_stable": true, "transition_levels": [{"charges": "+1/0", "above_valence_band_eV": 1.75, "below_conduction_band_eV": 1.9}, {"charges": "0/-1", "above_valence_band_eV": 2.58, "below_conduction_band_eV": 1.06}], "formation_energy_with_fermi_level_at_valence_band_top_eV": {"+1": -0.61, "0": 1.14, "-1": 3.72}, "formation_energy_with_fermi_level_in_mid_gap_eV": 1.14, "growth_for_these_energies": {"chemical_potentials_from_elements_at_0_K_eV": {"H": -0.2}, "in_equilibrium_with": ["elemental Cu", "solid NaH from the Materials Project"]}, "unpaired_electrons": {"+1": 0, "0": 1, "-1": 0}, "capture_of_a_carrier": {"charge_before": 1, "captures": "electron", "zero_phonon_line_eV": 1.9, "relaxation_energy_eV": 0.62, "mean_phonon_energy_meV": 57, "huang_rhys_factor": 10.9, "classical_barrier_to_nonradiative_capture_eV": 0.65, "emission_peak_if_radiative_eV": 1.27, "emission_width_at_300_K_eV": 0.5}}, "structure": {"cell": {"a": 5.058, "b": 9.865, "c": 11.423}, "sites": [["Na", "8f", 0, 0.0472, 0.1527], ["Na", "8f", 0, 0.1508, 0.5708], ["Cu", "8f", 0, 0.2462, 0.3298], ["H", "8e", 0.25, 0.303, 0.25], ["H", "8f", 0, 0.0868, 0.366], ["H", "8f", 0, 0.1553, 0.9456]], "relaxed_in": "r²SCAN", "starting_structure": "a guess, made by putting other elements into another crystal's structure, and relaxing or resizing it with learned potentials"}, "ground_state": {"method": "r²SCAN", "program": "our DFT code", "energy_above_hull_meV_per_atom": 0, "magnetic_order": "none"}, "notes_on_the_results": {"notes": ["Charges from +1 to −1 were calculated, in a supercell of 96 atoms whose images lie 10.1 Å apart. There, at one mean-value k-point, away from Γ, VASP relaxed seven defect structures with PBEsol, and then, with r²SCAN, the best at each charge that the defect held. A relaxation stops, often at its first step in the second functional, once it is predicted to gain under 4 meV more in the first or 8 meV in the second, and that gain is counted. One that runs out of steps may have up to 50 meV left. The size correction (after Kumagai and Oba) uses a static permittivity of 9.9 to 12.4 by axis. Of three sites it is on the one that is lowest at a charge of +1, by 0.06 and 0.15 eV in PBEsol. Its other charges were started only there, and on another site its levels may differ.", "Aligned by the mean electrostatic potential, HSE06's valence-band top lies 0.68 eV below r²SCAN's, and its conduction-band bottom 0.06 eV above r²SCAN's, whose gap is 2.90 eV with the supercell's settings. Unless it is said below, a deep level stays put while those edges move, so its depth changes by that edge's shift.", "At a charge of +1, its nearest Cu (at first 1.64 Å away) moves about 0.35 Å outwards. At a charge of 0, with one unpaired electron, its nearest Cu (at first 1.64 Å away) moves about 0.2 Å outwards. At a charge of −1, its nearest Cu (at first 1.64 Å away) moves about 0.05 Å inwards.", "By these energies the crystal can't form from H₂ at 1000 K and 1 bar (−0.71 eV for H), so the growth that needs the least of that gas is taken, whether or not it is the best.", "At a charge of +1 the defect can capture an electron from the conduction-band bottom, which frees 1.90 eV. The atoms then move, by 2.5 amu^½ Å in mass-weighted distance, and give 0.62 eV to phonons, so the emission peaks at 1.27 eV. Of that relaxation, 0.27 eV is the correction for the cell's size, mostly for the ions' polarisation beyond it. The motion and its forces are only those within the cell. By the forces that set off that motion, the phonons' mean energy is 57 meV, and so the Huang–Rhys factor is 11. That makes the band 0.45 eV wide at half its height in the cold, and 0.50 eV at 300 K. The two states' parabolas cross 0.65 eV up, which is the classical barrier to capture without light. Any error in HSE06's gap passes into these energies. Stiff modes rule the phonons' mean energy, so the Huang–Rhys factor is a lower bound. In our tests in GaN, this method's emission peaks were 0.15 to 0.9 eV too low.", "A separate search, for the crystal's doping limits, found this defect lower, with a formation energy at the valence-band top of 3.37 eV at a charge of −1, though perhaps on another site. So a stable charge or a level may be missing or wrong here.", "With the Fermi level less than 0.61 eV above the valence-band top its energy is below zero, so it would form until it had pushed the Fermi level back.", "HSE06 often makes so wide a gap too narrow, by a few tenths of an eV or, in the widest, by over 2 eV, so levels may lie further from one edge or both than is given, and one just inside the true gap may be missed. The edges' error also passes into the formation energies of charged states, and of those with a shallow or localised carrier.", "The remaining notes are on the crystal's structure and ground state.", "Learned potentials relaxed some other structures of this formula and put them higher, and DFT didn't calculate them, so one may still be lower."]}, "run_times": {"this_property": ["Our DFT code, r²SCAN single point (24 atoms, 30 k-points): 9 s on 4 vCPUs (Intel Xeon).", "Our DFT code, HSE06 single point with band energies (24 atoms, 30 k-points, bands at 2 k-points): 54 s on 16 vCPUs (AMD EPYC).", "Our DFT code, r²SCAN single point with band energies (24 atoms, 108 k-points, bands at 4 k-points): 18 s on 4 vCPUs (Intel Xeon).", "Our DFT code, r²SCAN DFPT Γ-point phonons, permittivity and Born charges with their ground state (24 atoms, 81 k-points, further k-points of its own for the field's response): 84 s on 16 vCPUs (Intel Xeon).", "pydefect, finite-size charge corrections, 7 runs: 2 to 5 s each on 4 vCPUs, summing to 21 s.", "Its runs, timed or not, include those on the perfect crystal, and any on an element, but not those behind its hull of competing phases."]}}